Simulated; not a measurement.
{"formula": "NbCoIrAl", "space_group": "F-43m", "property": "Bader charges", "method": {"name": "r²SCAN, with Bader's analysis of the density", "program": "our DFT code", "known_error": "In our tests on over 100 crystals, our DFT code's and VASP's mean charges of an element differed by 0.01 e in the median, and by about 0.3 e at most, in perchlorates, where our DFT code's match a calculation with all the electrons."}, "notes": ["A Bader charge is not an oxidation state: in a salt it's usually smaller, and in an alloy it also counts how the atoms share the space.", "Our own script averages the atoms' charges, and gives any maximum of the density on a bond between two like atoms of a non-metal or metalloid to those atoms.", "Electrons between the atoms, as in an electride, count as an atom's unless the density has a maximum there.", "The values leave out spin–orbit coupling.", "The remaining notes are on the crystal's structure and ground state.", "r²SCAN can give a metal moments that are too large, or that the real one lacks, and can choose the wrong order."], "structure": {"cell": {"a": 6.128}, "sites": [["Nb", "4a", 0, 0, 0], ["Co", "4c", 0.25, 0.25, 0.25], ["Ir", "4d", 0.75, 0.75, 0.75], ["Al", "4b", 0.5, 0.5, 0.5]], "relaxed_in": "r²SCAN", "starting_structure": "a calculated one from the Open Quantum Materials Database"}, "values": {"mean_charges_e": {"Nb": 1.33, "Co": -0.41, "Ir": -2.79, "Al": 1.87}, "mean_basin_volumes_Å3": {"Nb": 12.5, "Co": 13.6, "Ir": 25.3, "Al": 6.1}}, "ground_state": {"method": "r²SCAN", "program": "our DFT code", "energy_above_hull_meV_per_atom": 0, "magnetic_order": "ferromagnetic"}, "run_times": {"this_property": ["Our DFT code, r²SCAN single point with Bader charges (4 atoms, 16×16×16 k-mesh, spin-polarised): 49 s on 4 vCPUs (AMD EPYC)."]}}